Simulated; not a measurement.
{"property": "capture of carriers at a defect's level", "host": "monoclinic HfO₂", "formula": "HfO2", "space_group": "P2_1/c", "defect": "S on a site of O next to an interstitial Cu", "symbol": "S_O–Cu_i", "level": "(0/-1)", "lies_on": "site 2 of O's 2 kinds (3 Hf at a mean 2.08 Å in the crystal)", "series": ["Capture at the levels of S_O–Cu_i in monoclinic HfO₂", "Capture at the (0/-1) level of S_O in monoclinic HfO₂, alone and with a neighbouring defect", "Capture at the (0/-1) level of Cu_i in monoclinic HfO₂, alone and with a neighbouring defect"], "method": "Every value is calculated by DFT, and not measured, in our plane-wave PAW DFT code. Each is under its method's name: the screened hybrid HSE06; DD-r²SCAN, which is r²SCAN with a share of 1/ε∞ = 0.22 of unscreened exact exchange; the middle-range hybrid HISS; or plain r²SCAN, whose gap is too narrow. The cell has 144 sites, on r²SCAN's lattice, with one mean-value k-point and smooth cutoffs centred on 510 eV (HSE06 and HISS) and 540 eV (DD-r²SCAN and r²SCAN). Each charge's start came from a search of many sites, shapes and spins in r²SCAN and HSE06, on an earlier build. HSE06 relaxed those starts. To find two states that a downhill path joins, one charge's structure is then given the other charge and relaxed. Each method relaxed both states at those spins, and followed each along the line through the minima, with closed shells kept unpolarised. Lower electronic states were searched for at both minima's structures, and not at the other points. The points take a looser SCF tolerance than the default, which moved a test's energy by under 0.2 meV. Where the carrier leaves its orbital on the defect, the difference of the two curves is extended as a straight line. Levels have Kumagai and Oba's correction (Phys. Rev. B 89, 195205), and count from that method's own band edges. The ions beyond the cell are added, as a second vibration that a point charge displaces, to the relaxation energies, Huang–Rhys factors, light, barriers and cross-sections. Cross-sections follow Alkauskas, Yan and Van de Walle (Phys. Rev. B 90, 075202), on each method's anharmonic curves. All take HSE06's electron–phonon coupling with the bands within 26 meV of the edge, uncorrected for the cell's charge, and a point charge's Sommerfeld factor at HSE06's harmonic mean mass. That analysis is by our own code. There is no spin–orbit coupling, dispersion term, vibrational entropy or narrowing of the gap by vibrations.", "lab_check": {"result": "This kind missed most of the marks that were set before it was compared with measurements. Only its levels passed. The figures are HSE06's, mostly for Si, Ge and GaN, and no gate oxide or silicon nitride was checked.", "levels": "Passed in HSE06 and DD-r²SCAN, and missed in the other two. 55 of 57 were found, and missed by 0.13 eV on average (10% of the gap), and by up to 0.67. DD-r²SCAN's missed by 0.13, HISS's by 0.18 and r²SCAN's by 0.28. Differences within a host missed by 0.14 eV, which is 90% of their mean size, though those over 0.2 eV had the right sign in 93% of pairs. The only three in oxides (Ga₂O₃ and ZnO) were all about 0.4 eV too shallow (34 to 71% of their depth). HSE06's gaps of GaN and AlN are 8% too narrow, and the other hybrids' 5 to 16% too wide. Oxides' gaps may be further off.", "relaxation_energies": "Missed. 20 were too large by 0.17 eV on average (53% of the measured mean), as an offset and not a factor, and the other hybrids' were larger still. In GaN about 0.07 eV of that comes from how the measured ones are defined. Changes within a host were good to 28%, and those over 0.1 eV had the right sign in 96% of pairs. Ten phonon energies were 37% too low, largely as they leave out the ions beyond the cell.", "light": "Missed. All 16 energies were too low, by 0.45 eV on average (17%; DD-r²SCAN's missed by 12% and HISS's by 11%) and by up to 1.3 in ZnO, though changes over 0.2 eV within a host all had the right sign. Ten widths in GaN were within 11% on average, but their order was unreliable.", "cross_sections": "Missed badly. 30 of 44 got a value. The 16 that release under three times their relaxation energy were off by a median factor of 10, and by up to 10⁵. The other 14 were off by a median factor of about 6,000, and by up to 10¹⁰ or more, nearly all too low, as were all 7 at attractive centres.", "barriers": "Missed. The cross-sections' own had a value for only 11, which missed by 0.02 eV on average, or as much as their size. Of the 16 classical barriers on the curves, 8 were under 0.1 eV, and the rest were 0.12 to 2.3 eV. So a high barrier or a small cross-section here doesn't show that the real capture is slow."}, "known_error": "A random sample, of 69 levels of 25 defects, was repeated in HSE06 in a cell about twice as large, at one k-point. In gaps over 2 eV the levels moved by 0.3% of the gap on average, the relaxation energies by 1.5% of their mean and the barriers by 5% of theirs. In narrower gaps those were 1.3%, 7% and 27%, the last mostly in a few cases. Cross-sections typically moved under twofold, but at worst by over 10⁵ (in Ge). By the later, fuller set of those repeats, about one in nine distances between the minima, and one in seven Huang–Rhys factors, moved by 10% or more. Searching 26 crossings in all coordinates changed their barriers by about 20% of their mean, and lowered 5 by over 0.1 eV. In a small cell, VASP's HSE06 repeated 172 sums of the two relaxation energies to 0.3% of their mean in the wider gaps, and to 0.5% in the narrower. In one more it ended in another electronic state, and was 55% higher. A barrier that rests on an extended curve is rough. Searching 61 defects again, with three times the random moves, found a lower state at 7 of their 183 stable charges (4%).", "definitions": "Q is the mass-weighted distance along the straight line from the higher charge's minimum (x = 0) to the lower's (x = 1). A charge's relaxation energy is its energy at the other's structure above its own minimum. Its phonon energy is from the cell's curvature along Q about that minimum, and its Huang–Rhys factor counts the phonons in its relaxation. A barrier on the curves is the least classical energy at which the two states meet, with the carrier at its band's edge. Tunnelling or a crossing off the line can make a real activation energy far lower, and a repulsive centre's field adds to it. Marcus's is (released − λ)²/4λ, for the mean relaxation energy λ, where the two are within twofold. A capture is inverted if it releases more than the final charge's relaxation energy. Light's energies are vertical ones, between the level and that band's edge. They're given where they lie in the gap and both charges keep the carrier on the defect, and don't show that it glows. A width is at half height, for a Gaussian. It takes one vibration along the line for all those in the cell, and so is narrower than they would give wherever soft and stiff ones both take part. A cross-section is for direct capture by many phonons alone, into one final structure, and is the coefficient over √(3kT/m), with the density-of-states mass. It leaves out capture through excited or hydrogen-like states, other vibrations, Auger capture and light, so a real one can be far larger. The carrier is taken to be in its band, though many oxides trap holes by themselves. A host's atom between the sites, with an empty site beside it, has sometimes just swung aside by about 1 Å, with its bonds whole. A small v is a vacancy.", "notes_with_values_in_HSE06_unless_they_name_another_method": ["In this host HSE06 traps a hole with no defect, about 0.11 eV from its band's edge. So a defect binds one only by as much as its level is deeper than that.", "Some of these results are doubtful; see the notes after them."], "band_gap_eV": {"HSE06": 5.72, "DD-r²SCAN": 6.58, "HISS": 6.58, "r²SCAN": 4.59}, "level_above_valence_band_eV": {"HSE06": 4.62, "DD-r²SCAN": 5.15, "HISS": 5.36, "r²SCAN": 3.77}, "distance_between_the_minima_u½Å": {"HSE06": 2.73, "DD-r²SCAN": 2.76, "HISS": 2.78, "r²SCAN": 2.76}, "longest_move_of_an_atom_Å": {"HSE06": 0.14, "DD-r²SCAN": 0.15, "HISS": 0.15, "r²SCAN": 0.14}, "part_of_each_relaxation_energy_from_ions_beyond_the_cell_eV": 0.28, "states": [{"charge": 0, "net_spin_μB": 1, "structure_in_HSE06": "One S lies 0.70 Å from a 3-fold site of O, with 1 Cu at 2.20 Å, 3 Hf at 2.42 to 2.54 Å and 8 O at 2.68 to 2.99 Å. One Cu lies between the sites, with 3 O at 1.98 to 2.40 Å, 1 S at 2.20 Å and 4 Hf at 2.66 to 2.84 Å. Those two atoms are 2.20 Å apart. Only an atom's twelve nearest neighbours are counted, and others may be as near as the last.", "relaxation_energy_eV": {"HSE06": 0.98, "DD-r²SCAN": 1.01, "HISS": 1.05, "r²SCAN": 0.92}, "phonon_energy_meV": {"HSE06": 27, "DD-r²SCAN": 27, "HISS": 28, "r²SCAN": 25}, "Huang_Rhys_factor": {"HSE06": 29.0, "DD-r²SCAN": 30.0, "HISS": 31.0, "r²SCAN": 28.0}}, {"charge": -1, "net_spin_μB": 0, "structure_in_HSE06": "One S lies 0.69 Å from a 3-fold site of O, with 1 Cu at 2.21 Å, 3 Hf at 2.42 to 2.56 Å and 8 O at 2.68 to 2.99 Å. One Cu lies between the sites, with 3 O at 2.01 to 2.51 Å, 1 S at 2.21 Å and 4 Hf at 2.63 to 2.78 Å. Those two atoms are 2.21 Å apart. Only an atom's twelve nearest neighbours are counted, and others may be as near as the last.", "relaxation_energy_eV": {"HSE06": 0.93, "DD-r²SCAN": 0.98, "HISS": 1.02, "r²SCAN": 0.85}, "phonon_energy_meV": {"HSE06": 29, "DD-r²SCAN": 29, "HISS": 30, "r²SCAN": 27}, "Huang_Rhys_factor": {"HSE06": 26.0, "DD-r²SCAN": 27.0, "HISS": 28.0, "r²SCAN": 24.0}}], "electron_capture": {"reaction": "S_O–Cu_i(0) + e⁻ → S_O–Cu_i(-1)", "centre": "neutral", "energy_released_eV": {"HSE06": 1.1, "DD-r²SCAN": 1.43, "HISS": 1.21, "r²SCAN": 0.82}, "barrier_rests_on_an_extended_curve_in": "HSE06", "barrier_on_the_curves_eV": {"HSE06": 0.01, "DD-r²SCAN": 0.06, "HISS": 0.01, "r²SCAN": 0.0}, "Marcus's_barrier_eV": {"HSE06": 0.01, "DD-r²SCAN": 0.05, "HISS": 0.01, "r²SCAN": 0.0}, "emitted_light_eV": {"HSE06": 0.17, "DD-r²SCAN": 0.45, "HISS": 0.2}, "absorbed_light_that_frees_the_carrier_eV": {"HSE06": 2.08, "DD-r²SCAN": 2.44, "HISS": 2.26, "r²SCAN": 1.73}, "direct_multiphonon_cross_section_at_300_K_cm²": {"HSE06": 2e-14, "DD-r²SCAN": 5.6e-15, "HISS": 1.9e-14, "r²SCAN": 2.4e-14}, "its_range_among_the_hybrids_in_decades": 0.6, "in_HSE06": {"coupling_eV_per_u½Å": 0.032, "coupling_taken_at": "S_O–Cu_i(-1)", "Sommerfeld_factor_at_300_K": 1.0, "coefficient_at_300_K_cm³_per_s": 1.8e-07, "cross_section_cm²": {"150 K": 2.7e-14, "450 K": 1.5e-14}, "its_activation_energy_near_300_K_eV": -0.01}}, "hole_capture": {"reaction": "S_O–Cu_i(-1) + h⁺ → S_O–Cu_i(0)", "centre": "attractive", "energy_released_eV": {"HSE06": 4.62, "DD-r²SCAN": 5.15, "HISS": 5.36, "r²SCAN": 3.77}, "barrier_on_the_curves_eV": {"HSE06": "over 2.5", "DD-r²SCAN": "over 2.5", "HISS": "over 2.5", "r²SCAN": "over 2.5"}, "Marcus's_barrier_eV": {"HSE06": "over 2.5", "DD-r²SCAN": "over 2.5", "HISS": "over 2.5", "r²SCAN": 2.36}, "emitted_light_eV": {"HSE06": 3.64, "DD-r²SCAN": 4.14, "HISS": 4.31, "r²SCAN": 2.85}, "its_width_at_0_K_eV": {"HSE06": 0.49, "DD-r²SCAN": 0.5, "HISS": 0.5, "r²SCAN": 0.48}, "absorbed_light_that_frees_the_carrier_eV": {"HSE06": 5.55, "DD-r²SCAN": 6.13, "HISS": 6.38}, "doubts_on_the_cross_section": "In HSE06 the capture releases over three times its relaxation energy, where one vibration gives far too little, and other routes usually take over. An attractive centre often captures much faster through its hydrogen-like states.", "direct_multiphonon_cross_section_at_300_K_cm²": {"HSE06": "under 1e-24", "DD-r²SCAN": "under 1e-24", "HISS": "under 1e-24", "r²SCAN": "under 1e-24"}, "in_HSE06": {"coupling_eV_per_u½Å": 0.0064, "coupling_taken_at": "S_O–Cu_i(0)", "Sommerfeld_factor_at_300_K": 15.0}}, "agreement_between_methods": {"the_level_lies": {"in the gap's upper half": "HSE06, DD-r²SCAN, HISS and r²SCAN"}, "the_lower_barrier_on_the_curves_is": {"the electron's": "HSE06, DD-r²SCAN, HISS and r²SCAN"}, "the_electron's_capture_is": {"inverted": "HSE06, DD-r²SCAN and HISS", "not inverted": "r²SCAN"}, "the_hole's_capture_is": {"inverted": "HSE06, DD-r²SCAN, HISS and r²SCAN"}, "range_of_λ_among_the_hybrids_as_percent_of_its_mean": 8}, "atoms_in_HSE06": {"orbital_that_takes_the_carrier": "By Löwdin's projections at x = 0.5 and one k-point, which can make like atoms differ, it has 21% on Hf4 (mostly d), 19% on Cu1 (mostly s), 14% on Hf5 (mostly d) and 9% on Hf6 (mostly d), and 4% on the half of the atoms that is furthest from the defect.", "bonds_and_near_distances_that_change_most_Å_from_0_to_-1": ["O2–Cu1 2.317 → 2.507", "Hf5–Cu1 2.841 → 2.697", "O2–Hf7 2.100 → 2.028", "Hf4–O9 2.144 → 2.213", "Hf5–O11 2.174 → 2.243", "Hf4–O10 2.189 → 2.252"], "columns": "atom | place at x = 0, in Å from the defect's middle | move to x = 1, in Å | moments at x = 0 and 1, in μB | Bader charges likewise", "nearest_atoms": ["S1 | -0.64 0.85 0.27 | 0.01 -0.03 0.01 | 0.01 0.00 | -1.09 -1.11", "Cu1 | 0.64 -0.85 -0.27 | 0.00 -0.07 0.10 | 0.21 0.00 | 0.21 -0.16", "O1 | -0.05 -2.30 0.88 | -0.08 -0.08 0.09 | 0.06 0.00 | -1.33 -1.33", "O2 | 2.53 0.12 -1.20 | 0.09 0.06 -0.05 | 0.07 0.00 | -1.40 -1.40", "O3 | 2.02 0.14 1.42 | 0.00 0.02 0.03 | 0.01 0.00 | -1.41 -1.41", "Hf1 | 1.59 1.73 0.03 | 0.01 -0.04 -0.03 | 0.01 0.00 | 2.65 2.64", "Hf2 | -1.84 -1.24 0.60 | 0.00 -0.02 0.01 | 0.01 0.00 | 2.63 2.62", "Hf3 | -1.13 1.18 -2.20 | 0.00 -0.01 0.01 | 0.00 0.00 | 2.71 2.70", "Hf4 | 1.80 -1.45 -2.58 | -0.02 0.03 0.08 | 0.20 0.00 | 2.62 2.57", "O4 | -2.71 -0.04 -1.19 | 0.00 0.00 0.00 | 0.00 0.00 | -1.41 -1.41", "O5 | 0.36 3.31 0.65 | 0.00 -0.02 -0.01 | 0.00 0.00 | -1.35 -1.36", "O6 | 0.06 -0.35 -2.84 | -0.01 0.01 -0.02 | 0.02 0.00 | -1.36 -1.37", "O7 | -0.99 -0.62 2.57 | -0.01 -0.01 0.03 | 0.00 0.00 | -1.36 -1.36", "O8 | 0.64 -3.05 -1.94 | 0.02 -0.05 -0.06 | 0.04 0.00 | -1.36 -1.36", "Hf5 | 1.35 -3.59 -0.04 | -0.01 0.07 -0.03 | 0.11 0.00 | 2.70 2.60", "Hf6 | 3.57 -1.04 0.44 | -0.06 0.00 -0.03 | 0.06 0.00 | 2.74 2.68", "Hf7 | 4.07 1.14 -2.21 | 0.04 0.01 -0.03 | 0.02 0.00 | 2.76 2.75", "O9 | 1.04 -2.10 -4.48 | 0.00 0.01 0.01 | 0.00 0.00 | -1.36 -1.36", "O10 | 3.37 -2.59 -3.60 | 0.00 0.01 0.00 | 0.00 0.00 | -1.41 -1.41", "O11 | 2.00 -5.07 1.42 | 0.01 0.01 0.00 | 0.00 0.00 | -1.41 -1.41"]}, "curves_in_HSE06": {"columns": "x | Q in u½Å | the cell's energy in eV above its own minimum, of S_O–Cu_i(0) | of S_O–Cu_i(-1). Brackets mark a point that the curve leaves out, as one charge's electrons are changing their state there or before it, and a dash one that wasn't obtained.", "points": ["-3.33 | -9.07 | (4.717) | –", "-1.73 | -4.71 | (1.040) | –", "-1.00 | -2.73 | 0.549 | (1.778)", "-0.46 | -1.25 | 0.129 | (1.226)", "0.00 | 0.00 | 0.000 | 0.648", "0.25 | 0.68 | 0.042 | 0.380", "0.50 | 1.36 | 0.169 | 0.174", "0.75 | 2.04 | 0.385 | 0.045", "1.00 | 2.73 | 0.693 | 0.000", "1.44 | 3.94 | 1.472 | 0.150", "1.89 | 5.14 | 2.544 | 0.609", "2.33 | 6.35 | 3.933 | 1.407", "2.79 | 7.61 | 5.705 | 2.606"]}, "host_crystal": {"primitive_cell_Å": ["5.1136 0.0000 -0.0068", "0.0000 5.1816 0.0000", "-0.8647 0.0000 5.2237"], "supercell_matrix": [[-1, 2, -1], [1, 2, 1], [2, -1, -1]], "nearest_image_Å": 12.4, "means_over_directions_in_r²SCAN": {"optical_permittivity": 4.55, "static_permittivity": 17.6, "mean_longitudinal_optical_phonon_meV": 83}, "masses_of_one_band_and_valley_in_HSE06": {"electron": {"density_of_states": 1.6, "harmonic_mean": 1.3}, "hole": {"density_of_states": 3.1, "harmonic_mean": 2.7}}}, "notes_on_the_results": {"notes_with_values_in_HSE06_unless_they_name_another_method": ["S_O–Cu_i(0) is never the lowest charge (a negative U), by at least 0.21 eV: +1 and -1 are equal at 4.78 eV from the valence band's edge.", "This S_O–Cu_i(-1) lies 0.06 eV above the lowest that was found at that charge. The level between the two charges' lowest states is at 4.56 eV from the valence band's edge.", "When the lowest S_O–Cu_i(-1) was given a hole, it relaxed to a state 0.17 eV above the lowest S_O–Cu_i(0)."]}, "run_times": ["HSE06 relaxation and search for lower electronic states in our DFT code, 4 runs (145 atoms): 38 to 46 s each on one H100.", "HSE06 in our DFT code: both charges' relaxations, the points of both curves, and the searches for lower electronic states (145 atoms): 249 s on one H100.", "HSE06 relaxation of the perfect supercell, and band edges in the primitive cell, in our DFT code (144 atoms): 19 s on one H200.", "HSE06 electron–phonon couplings with the band edges in our DFT code (145 atoms): 166 s on one H100.", "DD-r²SCAN in our DFT code: both charges' relaxations, the points of both curves, and the searches for lower electronic states (145 atoms): 455 s on one H100.", "DD-r²SCAN relaxation of the perfect supercell, and band edges in the primitive cell, in our DFT code (144 atoms): 17 s on one H200.", "HISS in our DFT code: both charges' relaxations, the points of both curves, and the searches for lower electronic states (145 atoms): 308 s on one H100.", "HISS relaxation of the perfect supercell, and band edges in the primitive cell, in our DFT code (144 atoms): 49 s on one H200.", "r²SCAN in our DFT code: both charges' relaxations, the points of both curves, and the searches for lower electronic states (145 atoms): 1,452 s on 32 vCPUs (AMD EPYC 9755).", "r²SCAN relaxation of the perfect supercell, and band edges in the primitive cell, in our DFT code (144 atoms): 20 s on 32 vCPUs (AMD EPYC)."]}